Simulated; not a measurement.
{"formula": "CsPuP2S7", "space_group": "P2_1/c", "property": "magnetic ordering temperature, exchange couplings and magnons", "method": {"name": "r²SCAN+rVV10 fit to collinear orders' energies, with a classical Monte Carlo", "program": "The DFT code and UppASD 6.0.2", "known_error": "Our tests had too few crystals with such spins to give its error."}, "notes": ["These values belong to the calculated collinear order, which may well not be the real one, and another order would have others.", "The couplings are from the energies of collinear orders, with the relaxed crystal held. 14 runs were made, in cells of up to 88 atoms. The k-meshes have 12 to 24 points.", "The Curie–Weiss temperature is much rougher than an ordering temperature, and can have the wrong sign where couplings compete.", "With the same couplings, quantum spins S would have mean-field and Curie–Weiss temperatures (S + 1)/S times as large as these classical ones.", "The remaining notes are on the crystal's structure and ground state.", "A partly filled 5f shell has several states in r²SCAN, and a calculation can end in one that is up to 0.1 eV per atom above the lowest, with another gap and another ranking of the magnetic orders.", "r²SCAN puts the filled 5f levels of plutonium too high and the empty ones too low, so the real gap may be much wider than r²SCAN's.", "With spin–orbit coupling a gap in r²SCAN+rVV10 is usually too narrow, so it needn't be nearer the real one than the gap without.", "r²SCAN+rVV10 can choose the wrong magnetic order, or give one to a crystal that really has none."], "caution": "Some of these results are doubtful; see the notes after them.", "values": {"curie_temperature_K": null}, "structure": {"cell": {"a": 10.141, "b": 12.497, "c": 9.018, "beta": 91.17}, "sites": [["Cs", "4e", 0.0978, 0.1997, 0.1351], ["Pu", "4e", 0.3654, 0.6405, 0.6057], ["P", "4e", 0.2409, 0.6037, 0.9749], ["P", "4e", 0.3208, 0.0357, 0.8005], ["S", "4e", 0.1454, 0.5617, 0.786], ["S", "4e", 0.1543, 0.7071, 0.1127], ["S", "4e", 0.1768, 0.5258, 0.4252], ["S", "4e", 0.2602, 0.0509, 0.5736], ["S", "4e", 0.3577, 0.1906, 0.8537], ["S", "4e", 0.4185, 0.6671, 0.9252], ["S", "4e", 0.4835, 0.5581, 0.3213]], "relaxed_in": "r²SCAN+rVV10", "starting_structure": "a measured one from the Crystallography Open Database"}, "ground_state": {"method": "r²SCAN+rVV10", "program": "dft", "energy_above_hull_meV_per_atom": 0, "magnetic_order": "ferromagnetic", "kind_of_order_is_decided_in_this_method": false}, "notes_on_the_results": {"notes": ["Because of the f moments of Pu, none of the figures below is given as a value.", "They are fitted to E = −Σ J e·e over pairs of unit vectors, so a positive J favours parallel spins. There are 7 couplings, out to 9.4 Å, which take in those of longer bonds. Of the couplings, 1 is too small to tell from none, and taken as none. The fit misses the energies by 0.01 meV per spin, where those energies span 4.6 meV per spin. The spins are Pu 5.0 μB, by the orders' net moments. Spin–orbit coupling is left out, and the functional describes the f moments of Pu badly, so what follows may be far from the truth.", "The chief couplings in meV, each with the first atom's number of such neighbours: Pu–Pu +2.25 (1 at 4.86 Å), +1.12 (2 at 5.27 Å), +0.12 (2 at 7.28 Å), +0.09 (1 at 8.34 Å), +0.03 (2 at 9.02 Å), −0.02 (2 at 9.40 Å).", "All of one atom's couplings add up to: Pu +4.84 meV.", "In the model this order is stable against every small turn, so no spiral, canting or other order lies lower.", "In a classical Monte Carlo (UppASD) it orders at 6.5 K, against 19 K in mean field. In one direction its order has next to no stiffness, since its layers or chains are hardly coupled or since couplings cancel, and a lone layer or chain of such spins never quite orders. So the Monte Carlo's figure is only an estimate: the temperature at which the order spreads across the finite sample that was simulated, or across one of its layers. Whether and where the real crystal orders would depend on its anisotropy and on quantum fluctuations, which are left out. The Curie–Weiss temperature is +19 K for these classical spins.", "Magnons, by UppASD's linear spin-wave theory without anisotropy: their band is 3.7 meV wide, and some spins twist almost freely, at least in one direction, so no stiffness is given for the long waves.", "The remaining notes are on the crystal's structure and ground state.", "The ground state's moments on plutonium are the spins alone, without the orbital moments that spin–orbit coupling brings. The real moments on plutonium, and their order, may be quite different, or they may vanish.", "The magnetic order is undecided, since the lowest states are too close to rank with confidence.", "The ground state's band edges weren't searched for again with spin–orbit coupling, so its gap with that may be too wide."]}, "run_times": {"this_property": ["r²SCAN+rVV10 single point, 14 runs (spin-polarised): from 3.4 min (44 atoms, 24 k-points) to 10 min (88 atoms, 12 k-points) on 16 vCPUs, summing to 85 min.", "UppASD, classical Heisenberg Monte Carlo temperature scan with the model's ground state and spin waves (4 spins and 20 couplings per cell, supercells of some thousands of spins): 63 s on 16 vCPUs (AMD EPYC).", "Together these used 23 vCPU-hours."]}}